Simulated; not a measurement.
{"material": "amorphous Si₆₅Zr₂₀Al₁₅ oxide", "family": "silicate glasses and oxynitrides", "design": {"base": "Si", "second": "Al", "second_percent": 15, "third": "Zr", "third_percent": 20, "fourth": null, "fourth_percent": 0, "nitrogen": 0}, "nominal_atomic_percent": {"Al": 5.13, "O": 65.81, "Si": 22.22, "Zr": 6.84}, "method": "One cell of this glass, which learned potentials quenched from the melt and DFT then relaxed. One cell's values scatter about the glass's. Springs kept the hot anions from pairing. So fast a quench leaves more disorder than a real glass has, and the composition may really crystallise or unmix. VASP then calculated the cells in r²SCAN+rVV10 at one k-point, without spin. A cell counts as relaxed if no force is over 0.15 eV/Å. A learned potential proposes how the ions follow a strain or a field, and directions in which it slides are pinned. That can leave one cell's modulus a fifth too high. The moduli are Voigt's averages, an upper bound. Neighbours are counted within 1.32 times the cation's usual distance to its three nearest anions, and their means are over the cations. The mean bond length averages each kind of bond's median. The formation energy is from the elements' crystals and molecules, whose runs had their own cutoff and k-meshes, with no correction. The electrons' responses are plain r²SCAN's. The spectrum is of independent electrons on a finer mesh, with the empty bands raised by HSE06's shift. Tauc's line is fitted where α is 30,000 to 200,000 per cm, and no gap is given where it ends well below the cells' lowest transitions. The index is at 633 nm, from ε∞ in a finite field, with that spectrum's dispersion.", "check_against_measurements": {"summary": "Against measurements on dense films and bulk glasses of oxides and oxynitrides, this method's mean error, and its root-mean-square error in a change, were: density 1% low and 5% (45 cases); Young's modulus 18% low and 21% (29 cases); index 1% high and 3% (34 cases); dielectric constant κ 3% low and 37% (76 cases); Tauc gap 13% low and 23% (31 cases, and 1 with no value). Over amorphous materials of all sorts, they were 1% high and 2% for 50 bond lengths, and 1% high and 13% for 53 coordination numbers. No formation energy or thermal conductivity was compared.", "properties": {"density": {"bar": "met", "least_change_taken_as_resolved": "12%"}, "Young's modulus": {"bar": "missed, with an error in a change of 21% (23% among films), against a bar of 11% and 64% for predicting no change", "least_change_taken_as_resolved": "26%"}, "refractive index": {"bar": "missed, with an error in a change of 4.1% among films, against a bar of 3.5% and 19% for predicting no change", "least_change_taken_as_resolved": "7%"}, "dielectric constant κ": {"bar": "missed, with an error in a change of 37% (45% among films), against a bar of 15% and 90% for predicting no change", "least_change_taken_as_resolved": "57%"}, "Tauc gap": {"bar": "missed, with an error in a change of 23%, against a bar of 9% and 39% for predicting no change", "least_change_taken_as_resolved": "26%"}, "mean bond length": {"bar": "missed, with an error in a change of 2.7% among films, against a bar of 2% and 22% for predicting no change", "least_change_taken_as_resolved": "4%"}, "mean coordination number": {"bar": "missed, with an error in a change of 13% (15% among films), against a bar of 10% and 69% for predicting no change", "least_change_taken_as_resolved": "17%"}}}, "atoms_in_the_cell": {"Al": 4, "O": 66, "Si": 23, "Zr": 7}, "density_g_per_cm3": 2.954, "youngs_modulus_gpa": 75.939, "mean_coordination": 4.441, "mean_bond_length_angstrom": 1.781, "formation_energy_ev_per_atom": -3.068, "static_dielectric_constant": 6.171, "refractive_index": 1.634, "tauc_gap_ev": 5.435, "bulk_modulus_gpa": 50.578, "shear_modulus_gpa": 30.381, "electronic_dielectric_constant": 2.621, "hse06_gap_between_levels_at_gamma_ev": 5.114, "failures": [], "structure_from_the_learned_potential": {"cubic_cell_side_angstrom": 11.155, "positions_angstrom": {"Al": [[4.482, 9.711, 8.812], [2.342, 10.654, 7.699], [10.556, 7.842, 8.836], [6.145, 6.484, 1.059]], "O": [[0.895, 7.376, 4.137], [0.87, 4.659, 10.191], [4.183, 2.623, 5.871], [2.917, 6.28, 6.608], [0.094, 2.707, 8.391], [5.164, 3.294, 9.663], [1.634, 3.457, 2.49], [10.26, 10.362, 0.455], [9.966, 9.095, 3.468], [3.119, 3.57, 0.224], [1.747, 5.649, 1.414], [5.597, 2.943, 3.714], [3.535, 8.424, 3.356], [2.827, 1.325, 1.948], [8.06, 9.986, 1.8], [9.476, 0.75, 8.581], [1.411, 2.765, 6.018], [0.557, 7.87, 10.242], [5.045, 9.566, 10.409], [1.256, 9.725, 2.993], [1.833, 11.063, 6.007], [5.23, 7.311, 5.4], [9.641, 9.21, 8.391], [7.344, 4.832, 9.17], [3.977, 11.108, 7.943], [2.627, 2.868, 9.019], [9.504, 4.299, 10.535], [11.03, 7.296, 1.907], [10.398, 4.695, 1.703], [8.066, 10.487, 4.522], [7.067, 3.563, 0.347], [7.885, 6.537, 1.428], [4.057, 4.665, 2.309], [7.575, 8.049, 3.576], [4.264, 0.562, 4.195], [2.591, 9.213, 8.883], [1.352, 1.189, 4.014], [3.378, 8.969, 5.825], [11.094, 1.478, 10.509], [9.612, 4.635, 7.81], [3.884, 1.174, 10.717], [5.373, 7.958, 1.348], [1.458, 4.724, 7.667], [10.581, 1.343, 6.0], [0.484, 7.227, 7.595], [4.492, 5.04, 4.829], [5.213, 8.517, 7.811], [8.537, 3.445, 5.576], [3.001, 8.173, 0.159], [8.051, 10.36, 10.13], [8.667, 5.685, 3.964], [6.221, 5.653, 2.933], [3.973, 10.285, 1.44], [8.574, 1.181, 0.683], [6.477, 1.191, 5.543], [10.615, 4.193, 4.488], [5.845, 9.84, 5.592], [1.708, 10.914, 0.225], [9.583, 6.546, 9.62], [2.085, 5.137, 4.418], [0.94, 0.172, 8.45], [8.5, 3.227, 2.919], [5.527, 5.575, 10.928], [2.57, 6.65, 9.174], [0.145, 1.342, 1.786], [7.679, 10.638, 7.291]], "Si": [[1.817, 6.376, 7.772], [7.682, 6.544, 3.035], [0.246, 8.466, 3.058], [1.451, 1.853, 2.58], [8.4, 9.445, 3.323], [0.228, 0.353, 0.484], [1.255, 3.73, 8.973], [7.073, 10.851, 5.776], [3.764, 2.7, 10.183], [8.64, 10.74, 0.467], [6.278, 4.31, 10.299], [5.126, 1.775, 4.842], [8.964, 4.082, 4.169], [8.671, 10.47, 8.582], [8.949, 5.059, 9.195], [4.401, 8.934, 0.571], [5.155, 4.476, 3.489], [2.169, 8.039, 9.952], [5.0, 8.65, 6.246], [10.981, 1.158, 8.927], [3.153, 0.323, 0.73], [0.98, 1.232, 5.591], [2.691, 4.344, 1.538]], "Zr": [[0.509, 5.551, 3.209], [3.397, 7.009, 4.674], [10.92, 5.889, 0.202], [10.327, 3.334, 6.437], [2.969, 10.164, 4.091], [8.862, 3.103, 0.977], [2.939, 4.144, 5.957]]}}, "structure_relaxed_by_dft": {"cubic_cell_side_angstrom": 11.123, "positions_angstrom": {"Al": [[4.482, 9.682, 8.791], [2.343, 10.614, 7.678], [10.531, 7.836, 8.808], [6.142, 6.454, 1.057]], "O": [[0.909, 7.366, 4.125], [0.87, 4.643, 10.175], [4.153, 2.593, 5.836], [2.935, 6.26, 6.599], [0.083, 2.697, 8.371], [5.153, 3.278, 9.62], [1.63, 3.455, 2.477], [10.22, 10.318, 0.445], [9.942, 9.08, 3.463], [3.12, 3.55, 0.221], [1.731, 5.645, 1.408], [5.577, 2.931, 3.677], [3.529, 8.4, 3.333], [2.814, 1.322, 1.94], [8.02, 9.959, 1.803], [9.435, 0.755, 8.58], [1.396, 2.756, 6.019], [0.558, 7.85, 10.219], [5.035, 9.526, 10.39], [1.254, 9.717, 2.964], [1.839, 11.021, 5.988], [5.22, 7.291, 5.356], [9.619, 9.203, 8.365], [7.315, 4.83, 9.126], [3.976, 11.078, 7.923], [2.613, 2.848, 8.985], [9.473, 4.3, 10.498], [10.98, 7.277, 1.907], [10.358, 4.676, 1.703], [8.049, 10.472, 4.519], [7.041, 3.572, 0.347], [7.885, 6.521, 1.413], [4.045, 4.679, 2.297], [7.557, 8.028, 3.582], [4.264, 0.559, 4.145], [2.597, 9.182, 8.869], [1.347, 1.2, 4.013], [3.358, 8.932, 5.809], [11.086, 1.474, 10.486], [9.605, 4.643, 7.78], [3.879, 1.152, 10.681], [5.378, 7.927, 1.371], [1.447, 4.717, 7.648], [10.539, 1.318, 5.996], [0.505, 7.229, 7.575], [4.481, 5.022, 4.814], [5.208, 8.488, 7.785], [8.498, 3.453, 5.574], [2.996, 8.145, 0.188], [8.002, 10.316, 10.104], [8.674, 5.673, 3.947], [6.222, 5.633, 2.914], [3.977, 10.254, 1.457], [8.549, 1.178, 0.663], [6.46, 1.205, 5.524], [10.585, 4.141, 4.459], [5.818, 9.822, 5.565], [1.704, 10.859, 0.237], [9.551, 6.547, 9.581], [2.068, 5.112, 4.414], [0.936, 0.16, 8.421], [8.448, 3.208, 2.911], [5.497, 5.578, 10.883], [2.573, 6.621, 9.168], [0.131, 1.329, 1.793], [7.634, 10.618, 7.28]], "Si": [[1.828, 6.363, 7.756], [7.679, 6.531, 3.024], [0.249, 8.451, 3.046], [1.441, 1.85, 2.575], [8.374, 9.427, 3.323], [0.224, 0.337, 0.491], [1.244, 3.72, 8.952], [7.045, 10.832, 5.762], [3.756, 2.676, 10.143], [8.599, 10.703, 0.466], [6.252, 4.309, 10.258], [5.113, 1.77, 4.806], [8.932, 4.061, 4.156], [8.629, 10.444, 8.564], [8.919, 5.061, 9.157], [4.402, 8.899, 0.594], [5.146, 4.469, 3.469], [2.173, 8.013, 9.944], [4.988, 8.619, 6.219], [10.949, 1.149, 8.905], [3.15, 0.31, 0.732], [0.973, 1.219, 5.588], [2.683, 4.344, 1.518]], "Zr": [[0.495, 5.529, 3.205], [3.377, 6.978, 4.65], [10.874, 5.887, 0.201], [10.293, 3.315, 6.424], [2.964, 10.139, 4.072], [8.837, 3.102, 0.973], [2.936, 4.128, 5.953]]}}, "run_times": ["melt and quench on the learned potential PET-MAD-S 1.6 (with VASP's single points, to correct its pressure), 6 runs (99 to 102 atoms): 3,704 to 4,798 s each on 4 vCPUs (AMD EPYC, Intel Xeon).", "r²SCAN+rVV10 relaxation in VASP, 6 runs (99 to 102 atoms): 413 to 755 s each on 16 vCPUs (AMD EPYC, Intel Xeon).", "r²SCAN response to a field in VASP, 4 runs (100 to 102 atoms): 1,887 to 3,103 s each on 16 vCPUs (AMD EPYC).", "r²SCAN+rVV10 force constants in VASP, 4 runs (100 to 102 atoms): 625 to 980 s each on 16 vCPUs (AMD EPYC, Intel Xeon).", "r²SCAN+rVV10 elastic constants in VASP, 3 runs (99 to 102 atoms): 848 to 1,221 s each on 16 vCPUs (AMD EPYC).", "HSE06 levels in VASP, 4 runs (100 to 102 atoms): 187 to 243 s each on 16 vCPUs (AMD EPYC).", "r²SCAN optical spectrum in VASP, 4 runs (100 to 102 atoms): 669 to 919 s each on 16 vCPUs (AMD EPYC).", "r²SCAN response to a field in VASP (again, by damped steps, as the Born charges had missed their sum rule), 2 runs (100 atoms): 1,781 to 2,080 s each on 16 vCPUs (AMD EPYC).", "r²SCAN+rVV10 elastic constants in VASP, with no result, 3 runs: 1,124 to 1,208 s each on 16 vCPUs (AMD EPYC)."]}